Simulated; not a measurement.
{"formula": "TiVF6", "space_group": "R-3", "property": "effective masses", "method": {"name": "r²SCAN+U without spin–orbit coupling or phonons, as the bare bands' conductivity masses, averaged over each edge's carriers at 300 K", "program": "The DFT code and BoltzTraP2 26.3.1"}, "notes": ["A carrier's mass is the harmonic mean over directions.", "The distance to the next band is the least at one k-point, among the states within 0.1 eV of the edge.", "A density-of-states mass is that of one band with both spins which would hold as many carriers.", "The moments are held in their order, which a real crystal may have lost at 300 K. Another order, even of nearly the same energy, can halve or double a heavy mass.", "These masses can depend strongly on the U, and with the same U two codes differed by a quarter in one of our tests. Real carriers in such a crystal may hop as small polarons, which are left out.", "Coordinates of k are in the reciprocal axes of the conventional cell.", "The remaining notes are on the crystal's structure and ground state.", "In our tests on five chlorides and bromides, the gap in r²SCAN with a U was up to 1.5 eV too narrow. We have tested no fluoride, whose gap may be several eV too narrow.", "r²SCAN+U can choose the wrong magnetic order, or give one to a crystal that really has none."], "caution": "Some of these results are doubtful; see the notes after them.", "values": {"electron_mass_mₑ": 7.4, "electron_masses_by_direction_mₑ": {"in the ab plane": 6.9, "along c": 8.6}, "electron_density_of_states_mass_mₑ": 9.1, "effective_density_of_conduction_states_at_300_K_per_cm3": 6.9e+20, "conduction_bottom_at": "zone-boundary point k = (0, 0, 1.5)", "distance_to_the_next_conduction_band_of_its_spin_eV": 0.0, "distance_to_the_conduction_bottom_of_the_other_spin_eV": 0.45, "hole_mass_mₑ": 10, "hole_masses_by_direction_mₑ": {"in the ab plane": 12, "along c": 7.5}, "hole_density_of_states_mass_mₑ": 24, "effective_density_of_valence_states_at_300_K_per_cm3": 3e+21, "valence_top_at": "zone-boundary point k = (0.5, 0, 0.5)", "distance_to_the_next_valence_band_of_its_spin_eV": 0.0, "distance_to_the_valence_top_of_the_other_spin_eV": "over 3"}, "structure": {"cell": {"a": 5.308, "c": 13.62}, "sites": [["Ti", "3a", 0, 0, 0], ["V", "3b", 0, 0, 0.5], ["F", "18f", 0.0127, 0.421, 0.7468]], "relaxed_in": "r²SCAN+U (U = 1.4 eV on Ti and 1 eV on V)", "starting_structure": "a calculated one from the Alexandria database"}, "ground_state": {"method": "r²SCAN+U", "program": "dft", "energy_above_hull_meV_per_atom": 0, "magnetic_order": "ferromagnetic"}, "notes_on_the_results": {"notes": ["The valence band comes within 0.02 eV of its top at the zone-boundary point k = (0, 0, 1.5) too.", "Holes, whose edge lies at the zone-boundary point k = (0.5, 0, 0.5): 11.9 mₑ in the ab plane and 7.55 along c, with a harmonic mean of 9.98. Their band comes within 0.02 eV of that edge at the zone-boundary point k = (0, 0, 1.5), where the gap counts as direct. Their density-of-states mass, that of one band with both spins which would hold as many carriers as all their valleys do, is 24.0 mₑ. At the edge's own wavevector, the next band of its spin lies 0.06 eV lower. Among the states within 0.1 eV of the edge, that vertical distance falls to zero. The other spin's edge lies about 4.87 eV lower.", "The gap of these bands, 0.75 eV, is well under HSE06's, 1.37, but HSE06 can overstate the gaps of such compounds, so either may be the nearer."], "on_the_method": {"known_error": "We have no test on magnets or on bands as narrow as its electrons' and holes', whose masses depend strongly on the functional and the U, and whose real carriers often hop as small polarons."}}, "run_times": {"this_property": ["r²SCAN+U single point with band energies, 5 runs (8 atoms, 8×8×8 k-mesh, spin-polarised): from 8 s (bands at 78 k-points) to 23 s (bands at 320 k-points) on 16 vCPUs (AMD EPYC), summing to 75 s.", "BoltzTraP2, band interpolation and Boltzmann transport (8 atoms, 8 bands, 604 irreducible k-points): 19 s on 4 vCPUs (AMD EPYC).", "Together these used 21 vCPU-minutes."]}}